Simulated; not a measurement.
{"formula": "Sc3TaRh4", "space_group": "P4/mmm", "property": "optical response and colour of a metal", "method": {"name": "r²SCAN", "program": "dft", "known_error": "In our tests on 21 metals, its reflectance near 633 nm missed the measured one by 4 percentage points in the median, but by 19 to 28 in copper, TiN and AuAl₂, and in an earlier test by 38 in VN."}, "notes": ["The spectrum is that of independent particles, without local fields or spin–orbit coupling. The free electrons' damping isn't calculated, but taken as 0.1 eV. The transitions between bands are smeared by 0.1 eV, and their lifetimes, which would smooth peaks and dips, are left out.", "A reflectance is a flat surface's at normal incidence, and the colour is that of its mirror reflection in daylight. They and ε are means over polarisations. The film is free-standing and has that mean ε, and the sunlight is AM1.5G. The sphere is far smaller than the wavelength, and a value for a range is a mean over photon energy. The dip is the lowest clear local minimum from 390 to 750 nm, and its place is only rough.", "The lowest plasmon is taken as the first energy at which ε₁ rises through zero with an ε₂ under 2, or under 5 if that zero is sharp. The strongest peak of energy loss can lie far higher. Over 8 eV ε₁ often grazes zero, so the plasmon can be many eV wide, and another zero could have counted. Its energy hasn't been tested against measurement."], "structure": {"cell": {"a": 3.131, "c": 13.412}, "sites": [["Sc", "1a", 0, 0, 0], ["Sc", "2g", 0, 0, 0.248], ["Ta", "1b", 0, 0, 0.5], ["Rh", "2h", 0.5, 0.5, 0.1256], ["Rh", "2h", 0.5, 0.5, 0.3814]], "relaxed_in": "r²SCAN", "starting_structure": "a calculated one from the Alexandria database"}, "values": {"unscreened_plasma_energy_of_free_electrons_eV": 4.41, "least_unscreened_plasma_energy_over_polarisations_eV": 3.95, "polarisation_of_plasmon_and_onset": "along c", "lowest_plasmon_eV": 11.43, "interband_onset_eV": null, "reflectance_percent": {"450 nm": 35, "550 nm": 44, "633 nm": 54, "650 nm": 56}, "permittivity_at_633_nm": {"ε1": -3.6, "ε2": 12}, "dip_in_reflectance": {"wavelength_nm": 480, "reflectance_percent": 34}, "interband_ε2": {"0.5 eV": 89, "0.75 eV": 58, "1 eV": 29, "1.25 eV": 24, "1.5 eV": 18, "2 eV": 11, "3 eV": 9.6, "5 eV": 13}, "plasmonic_quality_−ε1/ε2_at_633_nm": 0.3, "colour_CIELAB": {"L*": 72, "a*": 6, "b*": 11, "C*": 13}, "sunlight_absorbed_by_an_opaque_piece_percent": 41, "daylight_through_a_10_nm_film_percent": 40, "width_of_hyperbolic_range_eV": 0.0, "absorption_of_a_small_sphere_in_water_um2_per_um3": {"400 to 700 nm": 19, "700 to 1350 nm": 5.8}, "mean_interband_ε2_from_800_to_2500_nm": 40}, "ground_state": {"method": "r²SCAN", "program": "dft", "energy_above_hull_meV_per_atom": 58, "magnetic_order": "none"}, "notes_on_the_results": {"notes": ["The free electrons' plasma energy is 4.41 eV (4.0 across c and 5.2 along c). The plasmon is given for light polarised along c, where the crystal conducts best. That polarisation's ε₁ first rises through zero at 2.42 eV, but with an ε₂ of 5.6 that is too damped to count as a plasmon. The lowest zero that is sharp, or has little loss, is the plasmon at 11.43 eV.", "Up to 8 eV, the mean ε₂ of the transitions between bands has a local peak of 21 at 4.3 eV. For light polarised along c, the ε₂ of the transitions between bands is already over 1 at 0.3 eV, the lowest energy that is looked at, so no onset is given. A clear window, in which it stays under 1 just above the plasmon, is looked for only where the plasmon lies under 5 eV.", "At 633 nm, by axis, ε is −2.0 + 13i across c and −6.7 + 8.6i along c. Depending on the polarisation, it reflects 50% across c and 61% along c, a contrast of 10 points by the unrounded values.", "Between 0.5 and 5 eV, a small sphere of it in water absorbs with its most prominent peak at 2.35 eV, where its cross-section for each volume is 24 μm² per μm³ and ε is −0.96 + 6.2i for the polarisation that absorbs most. By 5 eV that cross-section has risen further, to 40. The sphere's plasmon needs ε₁ near −3.5 and a small ε₂.", "From 2.21 eV to 2.42 eV, ε₁ is negative for one polarisation and positive for another, and that is the widest of several such stretches. But to count as hyperbolic it has to be larger in size than ε₂ in both, and no such range is 0.05 eV wide. Within that stretch it comes nearest at 2.35 eV, where ε is 1.6 + 11i across c and −0.96 + 6.2i along c."]}, "run_times": {"this_property": ["r²SCAN single point with independent-particle optics (8 atoms, 484 k-points, 242-point k-mesh for the optics, 138 bands, k·p interpolation between the k-points): 77 s on 4 vCPUs (AMD EPYC)."]}}